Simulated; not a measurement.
{"material": "amorphous Si₈₁Zr₁₀B₉ oxynitride with 16% N", "nominal_atomic_percent": {"B": 3.2, "N": 10.31, "O": 54.11, "Si": 28.82, "Zr": 3.56}, "how_its_cells_were_made": "The learned potential PET-MAD-S 1.6 cooled 6 melts of about 103 atoms (starting temperature 4000 to 4500 K) at 110 to 120 K/ps, with its pressure corrected to DFT's, to 45% of their starting temperature, and then to 300 K in a few ps. VASP, in r²SCAN+rVV10 without spin, then relaxed each glass's atoms and volume at 0 K. Springs kept the hot anions from pairing. So fast a quench leaves more disorder than a real glass has, and the composition may really crystallise or unmix.", "cell": "Number 5 of 6. One cell's values scatter about the glass's.", "atoms_in_the_cell": {"B": 4, "N": 10, "O": 55, "Si": 29, "Zr": 3}, "structure": {"method": "A learned potential's quench, last relaxed in r²SCAN+rVV10 by our DFT code.", "cubic_cell_side_angstrom": 11.228, "positions_angstrom": {"B": [[0.39, 10.71, 0.95], [8.1, 3.0, 1.76], [5.83, 1.19, 5.68], [7.31, 10.53, 5.55]], "N": [[9.6, 4.75, 7.14], [3.2, 6.68, 7.22], [5.47, 2.41, 5.01], [8.36, 4.33, 1.35], [8.48, 9.45, 1.98], [0.58, 10.34, 8.55], [6.4, 9.56, 6.12], [2.48, 8.45, 9.62], [5.02, 0.55, 6.7], [1.34, 8.25, 7.04]], "O": [[0.47, 6.32, 2.1], [8.6, 8.56, 10.45], [1.95, 7.27, 4.6], [8.11, 7.52, 5.68], [5.77, 4.57, 3.48], [0.21, 10.52, 5.74], [3.76, 6.27, 2.86], [0.15, 4.35, 9.22], [10.93, 2.99, 0.24], [6.71, 8.07, 1.08], [4.57, 4.76, 10.32], [7.44, 2.65, 2.93], [5.67, 6.16, 8.35], [11.17, 8.35, 10.54], [9.69, 1.02, 3.72], [8.81, 4.41, 9.75], [7.04, 0.62, 5.35], [6.93, 5.86, 10.67], [5.7, 10.16, 8.78], [8.48, 2.23, 7.4], [7.02, 10.48, 11.01], [8.43, 6.77, 2.8], [0.8, 1.68, 4.41], [4.81, 4.61, 6.41], [7.7, 3.79, 5.31], [10.24, 3.19, 5.45], [2.19, 3.68, 10.8], [0.91, 5.47, 6.3], [8.23, 10.98, 8.52], [9.97, 6.66, 8.97], [8.55, 1.92, 1.03], [3.38, 4.0, 4.22], [10.56, 0.39, 0.8], [5.5, 7.0, 5.86], [4.76, 7.38, 10.47], [2.67, 6.16, 0.19], [9.52, 1.61, 9.82], [0.43, 10.05, 2.13], [9.99, 8.8, 6.94], [3.88, 9.29, 7.3], [10.17, 5.68, 4.54], [2.91, 8.46, 1.11], [8.53, 10.07, 5.09], [2.82, 0.67, 8.31], [6.84, 1.42, 9.46], [3.86, 4.09, 1.55], [10.24, 8.59, 4.23], [2.58, 0.28, 5.7], [0.62, 1.4, 7.08], [10.56, 3.51, 2.93], [0.92, 1.77, 9.63], [9.49, 6.33, 0.23], [3.22, 2.63, 6.54], [6.49, 8.3, 3.75], [1.24, 10.49, 11.13]], "Si": [[5.51, 6.04, 9.96], [4.18, 3.43, 5.53], [7.72, 9.2, 0.45], [0.22, 9.49, 7.06], [3.43, 1.06, 6.86], [6.63, 3.34, 4.13], [8.82, 3.42, 6.39], [0.75, 3.25, 10.25], [6.86, 10.99, 9.49], [9.89, 1.74, 0.17], [3.33, 4.66, 0.12], [6.59, 8.03, 5.35], [4.78, 6.1, 6.99], [3.24, 7.67, 10.98], [10.59, 2.32, 3.97], [1.06, 9.39, 9.95], [2.82, 8.23, 7.93], [9.82, 7.51, 10.35], [4.21, 4.75, 3.01], [10.69, 4.97, 5.83], [1.82, 6.85, 6.14], [8.3, 5.14, 11.15], [9.96, 5.04, 8.78], [5.25, 10.15, 7.22], [9.28, 8.62, 5.51], [1.03, 0.69, 5.65], [8.34, 1.38, 8.76], [1.19, 0.73, 8.47], [7.52, 8.04, 2.52]], "Zr": [[9.93, 5.47, 2.52], [9.9, 10.29, 3.16], [2.08, 7.28, 2.58]]}}, "density": {"method": "The volume that VASP's r²SCAN+rVV10 gave after the learned potential's quench.", "known_error": "It was 4% from the measured density (root mean square) in 45 oxide glasses and dense films.", "g_per_cm3": 2.52}, "thermal_conductivity": {"method": "Calculated by the harmonic theory of Allen and Feldman, in r²SCAN+rVV10 without spin, by our plane-wave PAW DFT code. That relaxed the cell's atoms again at its volume, to 0.003 eV/Å, and found its force constants by perturbation theory, at 500 eV and Γ. They were interpolated to 4×4×4 wavevectors, with the long-ranged forces of the Born charges. A mode's diffusivity sums its couplings to the others by the heat flux, and we gave that sum's delta function a Gaussian's standard deviation of 1.6 meV, which is four spacings of the lower half of the modes. The modes have Bose–Einstein statistics, and the structure is frozen at every temperature. Anharmonicity, the long free paths of sound waves, any electrons' heat and a film's interfaces are left out.", "known_error": "It usually reads low, and it failed its check on films. For about 55 bulk oxide glasses at room temperature, it gave a median 0.8 of the measured value, and 0.65 to 1.1 for eight in ten. About a quarter of those were measured as diffusivities, which we multiplied by our own heat capacities. For 19 oxide and nitride films the median was 0.8 too, but that range was 0.5 to 1.6, and it predicted the changes between one laboratory's films no better than assuming none. In–Zn and In–Ga–Zn oxides read 0.45 to 0.75, and no oxide of Hf or Zr could be checked. Other temperatures are nearly unchecked, and the cold values can be much lower still, as Si₃N₄'s was at 100 K.", "at_300_k_w_per_m_k": 0.844, "along_x_y_and_z_at_300_k_w_per_m_k": [0.791, 0.806, 0.936], "by_temperature_w_per_m_k": {"100 K": 0.402, "150 K": 0.569, "200 K": 0.689, "250 K": 0.777, "300 K": 0.844, "400 K": 0.937, "500 K": 0.996, "600 K": 1.04}}, "dielectric_response": {"method": "Perturbation theory in r²SCAN+rVV10 by our DFT code, on a shifted 2×2×2 mesh, with the ions' part from the harmonic modes at Γ. One soft mode can dominate that part in a cell.", "known_error": "These weren't themselves checked against measurements. In 356 oxide cells both constants were a median 2% above those of a method in VASP, whose static constant erred by about 25% against measured oxides. That one was 1.6 to 1.8 times too high for five of nine films with much La or Zr, and only 0.4 to 0.6 of the four highest measured constants, those of Nb₂O₅, SrTa₂O₆, LaLuO₃ and a bismuth borate.", "electronic_dielectric_constant": 2.52, "static_dielectric_constant": 5.01, "mean_born_charges_e": {"B": 2.19, "N": -2.06, "O": -1.72, "Si": 3.2, "Zr": 4.43}}, "run_times": ["r²SCAN+rVV10 relaxation, perturbation theory with a field and Allen–Feldman sums in our DFT code (101 atoms): 456 s on 16 vCPUs (AMD EPYC)."]}